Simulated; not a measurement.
{"material": "amorphous Al₇₃La₂₇ oxynitride with 17% N", "nominal_atomic_percent": {"Al": 30.64, "La": 11.33, "N": 9.86, "O": 48.16}, "how_its_cells_were_made": "The learned potential PET-MAD-S 1.6 cooled 6 melts of about 100 atoms (starting temperature 3500 to 3900 K) at 77 to 87 K/ps, with its pressure corrected to DFT's, to 45% of their starting temperature, and then to 300 K in a few ps. VASP, in r²SCAN+rVV10 without spin, then relaxed each glass's atoms and volume at 0 K. Springs kept the hot anions from pairing. So fast a quench leaves more disorder than a real glass has, and the composition may really crystallise or unmix.", "cell": "Number 5 of 6. One cell's values scatter about the glass's.", "atoms_in_the_cell": {"Al": 31, "La": 11, "N": 10, "O": 48}, "structure": {"method": "A learned potential's quench, last relaxed in r²SCAN+rVV10 by our DFT code.", "cubic_cell_side_angstrom": 10.784, "positions_angstrom": {"Al": [[5.41, 8.6, 5.23], [4.13, 8.71, 0.86], [3.56, 2.37, 1.86], [5.87, 3.1, 5.51], [7.82, 6.8, 5.49], [3.4, 6.98, 6.69], [3.13, 7.6, 9.54], [8.45, 4.13, 3.77], [10.1, 3.83, 1.63], [1.0, 6.53, 8.22], [0.01, 4.22, 9.4], [7.94, 6.08, 1.44], [5.51, 8.97, 8.31], [1.36, 1.69, 5.29], [4.85, 0.57, 10.18], [4.43, 0.78, 4.68], [9.99, 8.55, 1.7], [6.17, 2.41, 2.6], [3.23, 4.11, 6.17], [1.93, 4.04, 3.4], [6.04, 6.56, 10.41], [0.67, 1.2, 2.54], [10.68, 9.34, 9.59], [8.23, 1.52, 3.93], [7.85, 0.12, 9.0], [8.92, 0.93, 1.1], [2.06, 0.1, 0.1], [0.39, 1.74, 8.67], [5.83, 5.25, 7.61], [4.71, 1.7, 7.76], [6.87, 0.18, 6.17]], "La": [[9.85, 10.08, 5.95], [9.01, 3.48, 6.65], [8.62, 7.28, 8.56], [3.48, 3.76, 9.88], [4.6, 5.96, 3.27], [0.23, 6.54, 4.79], [2.26, 9.38, 3.68], [2.2, 10.03, 7.48], [7.23, 3.43, 10.42], [6.99, 9.44, 2.59], [1.45, 6.32, 1.21]], "N": [[7.9, 10.68, 4.66], [8.83, 5.36, 5.04], [5.47, 1.37, 6.09], [2.06, 6.12, 9.63], [0.81, 0.14, 9.49], [3.37, 1.41, 0.29], [8.37, 4.39, 1.97], [10.23, 2.04, 1.54], [6.99, 2.99, 4.12], [3.81, 8.23, 7.97]], "O": [[6.2, 6.48, 1.47], [0.51, 1.38, 6.88], [6.16, 10.41, 9.15], [7.85, 5.92, 10.43], [6.61, 3.77, 7.0], [4.41, 7.25, 10.68], [5.62, 5.1, 9.37], [1.42, 10.59, 1.74], [5.48, 3.16, 1.21], [6.6, 7.58, 4.4], [4.47, 3.98, 4.89], [4.65, 1.64, 3.14], [5.26, 10.04, 0.83], [9.02, 9.59, 8.97], [3.54, 7.93, 2.3], [6.13, 9.36, 6.66], [0.35, 4.64, 2.84], [2.81, 0.62, 5.34], [6.48, 7.83, 9.25], [8.07, 0.76, 7.35], [3.58, 3.0, 7.49], [8.6, 7.56, 2.1], [10.64, 4.76, 0.24], [7.5, 1.24, 2.23], [10.61, 8.17, 0.12], [1.78, 6.26, 6.66], [1.78, 3.47, 5.26], [3.07, 4.2, 1.81], [6.95, 6.44, 6.99], [1.37, 3.14, 9.14], [8.1, 1.16, 10.37], [4.21, 5.46, 6.97], [9.15, 10.07, 1.67], [0.4, 0.6, 4.21], [9.47, 2.68, 4.48], [10.35, 5.45, 8.18], [9.08, 7.9, 6.09], [2.05, 2.26, 2.97], [3.97, 7.64, 5.18], [3.88, 0.33, 8.53], [2.77, 9.16, 10.54], [2.4, 5.72, 3.86], [1.08, 8.87, 5.54], [5.47, 2.16, 9.33], [9.7, 2.88, 8.85], [4.94, 9.94, 4.19], [0.45, 7.94, 2.81], [0.49, 8.25, 8.3]]}}, "density": {"method": "The volume that VASP's r²SCAN+rVV10 gave after the learned potential's quench.", "known_error": "It was 4% from the measured density (root mean square) in 45 oxide glasses and dense films.", "g_per_cm3": 4.33}, "thermal_conductivity": {"method": "Calculated by the harmonic theory of Allen and Feldman, in r²SCAN+rVV10 without spin, by our plane-wave PAW DFT code. That relaxed the cell's atoms again at its volume, to 0.003 eV/Å, and found its force constants by perturbation theory, at 500 eV and Γ. They were interpolated to 4×4×4 wavevectors, with the long-ranged forces of the Born charges. A mode's diffusivity sums its couplings to the others by the heat flux, and we gave that sum's delta function a Gaussian's standard deviation of 1.3 meV, which is four spacings of the lower half of the modes. The modes have Bose–Einstein statistics, and the structure is frozen at every temperature. Anharmonicity, the long free paths of sound waves, any electrons' heat and a film's interfaces are left out.", "known_error": "It usually reads low, and it failed its check on films. For about 55 bulk oxide glasses at room temperature, it gave a median 0.8 of the measured value, and 0.65 to 1.1 for eight in ten. About a quarter of those were measured as diffusivities, which we multiplied by our own heat capacities. For 19 oxide and nitride films the median was 0.8 too, but that range was 0.5 to 1.6, and it predicted the changes between one laboratory's films no better than assuming none. In–Zn and In–Ga–Zn oxides read 0.45 to 0.75, and no oxide of Hf or Zr could be checked. Other temperatures are nearly unchecked, and the cold values can be much lower still, as Si₃N₄'s was at 100 K.", "at_300_k_w_per_m_k": 0.974, "along_x_y_and_z_at_300_k_w_per_m_k": [0.926, 0.985, 1.01], "by_temperature_w_per_m_k": {"100 K": 0.421, "150 K": 0.626, "200 K": 0.78, "250 K": 0.892, "300 K": 0.974, "400 K": 1.08, "500 K": 1.14, "600 K": 1.18}}, "dielectric_response": {"method": "Perturbation theory in r²SCAN+rVV10 by our DFT code, on a shifted 2×2×2 mesh, with the ions' part from the harmonic modes at Γ. One soft mode can dominate that part in a cell.", "known_error": "These weren't themselves checked against measurements. In 356 oxide cells both constants were a median 2% above those of a method in VASP, whose static constant erred by about 25% against measured oxides. That one was 1.6 to 1.8 times too high for five of nine films with much La or Zr, and only 0.4 to 0.6 of the four highest measured constants, those of Nb₂O₅, SrTa₂O₆, LaLuO₃ and a bismuth borate.", "electronic_dielectric_constant": 3.6, "static_dielectric_constant": 13.4, "mean_born_charges_e": {"Al": 2.65, "La": 3.99, "N": -2.43, "O": -2.12}}, "run_times": ["r²SCAN+rVV10 relaxation, perturbation theory with a field and Allen–Feldman sums in our DFT code (100 atoms): 618 s on 16 vCPUs (AMD EPYC)."]}